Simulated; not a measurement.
{"fragment": "SiBr3", "formula": "SiBr3", "face": "C49-TiSi₂(021)", "about": "Part of a network of reactions for the thermal atomic layer deposition of TiSi2 on itself. The slab was cut from the crystal at rev-vdW-DF2's lattice (a = 3.537, b = 13.585, c = 3.572 Å), and is 8.6 Å thick, with its lowest 56% of atoms held and Si outermost. In rev-vdW-DF2 it had the lowest surface energy, by only 0.1%, of 34 endings of 9 low-index faces that aren't polar, each in its smallest cell, at chemical potentials midway between those of the film's equilibria with its two neighbouring solids. In rev-vdW-DF2's tests of this slab with Cl, CO and an adatom, a finer k-mesh than the energies' moved an energy of adsorption by up to 0.010 eV (0.7%), a wider cell (where the site was the same) by 0.01 eV (0.8%), and more held layers by 0.04 eV (3.3%), where the percentages are of those energies' mean size. By rev-vdW-DF2's static energies this ending would take up more Si even at the film's Si-poor limit, so a lone fragment here binds to a face that would probably be partly covered. The solid TiSi2 of a cycle's reactions is the usual form, against which this one's static energy is -0.015 eV an atom in rev-vdW-DF2. The film is taken to be this form of the crystal, though it may grow in another, or be amorphous.", "method": "Plane-wave PAW DFT. rev-vdW-DF2 made the structures and vibrations, from starts that learned potentials proposed, and r²SCAN+rVV10, optB88-vdW and RPBE are single points on those structures. optB88-vdW is close kin to rev-vdW-DF2, so their agreement shows little, and RPBE has no dispersion, so it binds large fragments too weakly. A star marks what is adsorbed. Each fragment is alone in its cell on a clean face, where a film that grows is crowded and rough. Energies are electronic, with no zero-point energy unless they say so. The slab is Ti30Si60, with its lowest 50 atoms held, in a cell of 1.36 nm² by 25 Å, with a dipole correction. Its k-mesh is 2×2 shifted for structures and 3×3 for energies, which are extrapolated from a Gaussian smearing of 0.2 eV. Each energy had a search for lower electronic states. rev-vdW-DF2's also tested for a magnet, and the other methods have spin only where it found one. Free molecules and solids were relaxed in rev-vdW-DF2 too, in cells and meshes of their own, and each method has one cutoff for them and the slab. Atoms count as bonded within 1.22 times the sum of their covalent radii plus 0.1 Å, and hollows of different stacking aren't told apart. Wavenumbers are with the slab held still, so by the reduced mass the stretch of a bond to one of its atoms is too low, by up to about half where that atom is much the lighter.", "search": "The learned potential PET-MAD relaxed 112 starts, which were made by docking it at random sites. It then tried 64 changes to the lowest. Another learned potential relaxed 144 more starts. DFT relaxed 5 of the proposed structures.", "known_errors": ["Against 9 binding energies of H, O and small molecules on Ru, Rh and Ir, derived from measurements, the mean absolute error was 0.33 eV (29% of the mean size) in rev-vdW-DF2, 0.49 (43%) in r²SCAN+rVV10, 0.33 (29%) in optB88-vdW and 0.29 (25%) in RPBE. In rev-vdW-DF2, all of them were too strong. RPBE's error is mostly that of NH₃ and two alkanes, which it binds too weakly or not at all. In rev-vdW-DF2, 7 differences between them of over 0.2 eV (0.61 on average) were 25% off, and 100% had the right sign. So rev-vdW-DF2 missed our pass mark (0.2 eV and 25%, with differences under 50% off and 85% right in sign). Trends between faces are barely tested. No measured case had a halogen, a precursor or a large ligand, or was on Mo or a compound.", "A random 75 early fragments were searched again, about three times as hard and from another seed. In rev-vdW-DF2 that found a state over 0.1 eV lower (3% of a mean formation energy) in 6 of them, by at most 0.8 eV. The larger ones among them had had about 50 to 65 starts on PET-MAD, where later ones have 112."], "first_starts_that_became_something_else_on_PET-MAD": {"SiBr2* + Br*": 38, "SiBr* + 2 Br*": 11}, "formation_energy_eV": {"reaction": "3 HBr(g) + SiH4(g) → SiBr3* + 3.5 H2(g)", "rev-vdW-DF2": -3.24, "r²SCAN+rVV10": -3.39, "optB88-vdW": -3.37, "RPBE": -2.07, "range": "1.32 eV, 44% of their mean size (0.15 eV without RPBE)", "signs": "agree"}, "in_rev-vdW-DF2": {"bonded": "Si to 1 Si", "bonds_to_the_slab_Å": {"Si2–Si(s)": [2.34]}, "own_bonds_Å": {"Br1–Si2": 2.24, "Si2–Br3": 2.26, "Si2–Br4": 2.24}, "bader_charge_e": -0.3, "bader_charges_e": {"Br1": -0.63, "Si2": 1.6, "Br3": -0.64, "Br4": -0.63}, "work_function_eV": {"clean": 4.95, "with_it": 4.99}, "largest_move_of_a_slab_atom_Å": 0.22, "wavenumbers_cm-1": "16 25 28 46 56 71 102 110 178 395 414 417", "poses_and_their_eV_above_it_on_the_structures_mesh": [["Si to 1 Si", 0.0], ["Si to 1 Si", 0.03]], "structure_Å": "Br1 0.00 0.00 2.89; Si2 1.97 -0.46 1.92; Br3 3.40 1.19 2.51; Br4 2.70 -2.34 2.89; Si(s) 1.80 -0.66 -0.41"}, "doubts": ["Some of these results are doubtful; see the notes after them."], "notes_on_the_results": {"doubts": ["In DFT 2 of its 5 starts didn't stay whole, and the lowest of those became SiBr2* + Br*, so this minimum may be a high and short-lived one, whose energy is no guide to how strongly the face binds it."]}, "run_times": ["a search for a fragment's poses with the learned potential PET-MAD (94 atoms): 533 s on 16 vCPUs (AMD EPYC).", "relaxations with a learned potential, and not DFT (94 atoms): 24 s on one shared H100.", "rev-vdW-DF2 relaxation of a slab, 6 runs (90 to 94 atoms): 52 to 210 s each on 16 vCPUs (AMD EPYC, Intel Xeon).", "rev-vdW-DF2 single point on a slab, with a search for lower electronic states, 3 runs (90 to 94 atoms): 31 to 283 s each on 16 vCPUs (AMD EPYC, Intel Xeon).", "r²SCAN+rVV10 single point on a slab, with a search for lower electronic states, 2 runs (90 to 94 atoms): 119 to 163 s each on 16 vCPUs (AMD EPYC).", "optB88-vdW single point on a slab, with a search for lower electronic states, 2 runs (90 to 94 atoms): 33 to 43 s each on 16 vCPUs (AMD EPYC).", "RPBE single point on a slab, with a search for lower electronic states, 2 runs (90 to 94 atoms): 44 to 154 s each on 16 vCPUs (AMD EPYC, Intel Xeon).", "rev-vdW-DF2 force constants of an adsorbate by finite differences in the DFT code (94 atoms): 688 s on 16 vCPUs (Intel Xeon)."]}